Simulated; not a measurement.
{"title": "Selective deposition: a molecule's loss from a full layer of SiMe₃(NMe₂) [(dimethylamino)trimethylsilane] on amorphous WO₃ with 4.1 OH per nm² (a model of tungsten's native oxide), by heat", "notation": "A star marks what is bound to the surface. Where an atom or a bond is called the face's, it may be the layer's.", "scope": "Only a few sorts of loss were searched, and “the by-product” is whatever leaves the layer. The molecule's going back as it came isn't among them. A step that takes a proton of the face's was tried only for a molecule with one nearby. No other isomer of what leaves was searched.", "series": [{"series": "Selective deposition: a molecule's loss from a layer of SiMe₃(NMe₂) [(dimethylamino)trimethylsilane] on each surface, by heat", "what_changes": "the surface"}, {"series": "Selective deposition: a molecule's loss from a layer of each inhibitor on amorphous WO₃ with 4.1 OH per nm² (a model of tungsten's native oxide), by heat", "what_changes": "the inhibitor"}], "method": {"slab": "The slab is a free film of fixed area, which a learned potential quenched from the melt, gave three split water molecules on top, and annealed. r²SCAN+rVV10 then relaxed it, and found no lower form in three anneals of 2 ps from 700 K. Its lower part is held, and its back is bare. It carries a layer of SiC₃H₉ from SiMe₃(NMe₂), held by Si–O bonds, in place of some of the face's H (SiMe₃(NMe₂) + H* → SiC₃H₉* + C₂H₇N), with 4 in the cell, or 2.7 per nm². Learned potentials proposed that packing, and it's full by our own criterion. For each sort of loss up to three molecules were tried, from the half that the potential finds better held (or the nearest pairs, for a disulfide), and the easiest is given. A weaker one may go sooner, and the last ones later. For this record DFT relaxed all but the 41 held atoms of the slab's 153 (W₂₄Si₄C₁₂H₃₈O₇₅), in a periodic cell of 13.00 by 13.00 Å at 120° (1.46 nm²) that is 30 Å high.", "dft": "Plane-wave PAW DFT, with a cutoff of 540 eV (around which the plane waves fade out), the Γ point alone, Gaussian smearing of 0.01 eV and a dipole correction. Each gas is one molecule in a box, at the same cutoff. Structures were converged on r²SCAN+rVV10's own forces, to 0.03 eV/Å unless a doubt says otherwise, by our optimiser, in which a learned potential only chooses the next point. Each energy is then a single point with a search for lower electronic states, magnetic ones included. The values in HSE06-D3(BJ), optB88-vdW, rev-vdW-DF2 and ωB97M-V are such single points on r²SCAN+rVV10's structures, and not those methods' own minima or saddles.", "search_for_reactions": "The sorts of reaction were chosen by rule, from the molecule's groups and the face's sites. Each was searched with the potential PET-MAD (PET-MAD-S 1.6, learned from r²SCAN without spin), with D3(BJ) added, from many conformers at a few sites of each kind, by climbing from half-made bonds and by driving them. DFT followed the likeliest paths of the likeliest sorts, going by their tops and by how firmly their products are held. A product is its own path's, and a lower one may lie at another site. No barrier was searched for between the layer and a path's own start. A lower path, or another reaction altogether, may exist.", "warnings": "The optimiser's points go through the program's interface for dynamics, which can warn of a trajectory's energy whenever the search jumps to an unrelated structure. A real change of electronic state at a given structure shows against its single point, and is then listed as a doubt.", "states": "All of these are r²SCAN+rVV10's, unless a key names another method. An atom's number is its place in the cell, and a bonded neighbour is any atom within about 1.3 times the sum of the covalent radii, which at a saddle can be a mere contact. Energies count from the surface before the step, with any arriving gas far away. A slab's gap and edges are those of the whole thin slab at its k-points, surface states and underside included, so they aren't the material's own. Where a molecule has no bound empty level, its LUMO is a state of its box. The dipole is the whole cell's, and is positive where its positive end is on top. Positions are those of the molecule and the atoms that hold it, with the vacuum along +z."}, "known_errors": ["This method's transition states missed our check against measurements: r²SCAN+rVV10 put 18 of 19, mostly of small molecules on silicon and metals, lower against the gas than experiments do, and was off by 0.38 eV on average (76% of their mean size, or 3.7 decades in a rate at 250 °C), and rev-vdW-DF2 by 0.30 eV (59%). A second check judged r²SCAN+rVV10's mean errors by pass marks that we fixed beforehand. Its measurements are mostly of small molecules, and its desorptions mostly of weakly bound ones, near 200 K. The 55 free-energy barriers to desorption from metals were 22% off, mostly too high, which passes, but is no better than guessing one value for all (rev-vdW-DF2 was 30% off, mostly too low, and misses). Without Au and Ag r²SCAN+rVV10's error is 32%, which would miss. The 31 on bare oxides and graphite were 18% off, which passes (rev-vdW-DF2 was 29% off, and misses). The 20 prefactors of desorption were 1.5 decades off, mostly too high, which only just passes, but is no better than guessing one value for all. The 16 free-energy barriers to a first reaction on metals were 26% off, mostly too low, which misses (rev-vdW-DF2 was 26% off, mostly too low, and misses). The 14 free-energy barriers to a layer's decomposition on metals were 51% off, mostly too high, which misses, and is no better than guessing one value for all (rev-vdW-DF2 was 50% off, and misses). The worst was four times too high, in a perfect layer that left its fragments no free site, and 3 more layers gave no value. The 10 chances that a precursor reacts at a collision were 4.2 decades off, too high in 8, which misses, and is no better than guessing one value for all (rev-vdW-DF2 was 4.0 decades off, too high in 8, and misses). About half of those references are our estimates from the dose that saturates a face, whereas the calculation is for its best site. The 12 chances that H₂ or CH₄ reacts at a collision with a metal were 1.6 decades off, too high in 12, which passes (rev-vdW-DF2 was 1.0 decades off, too high in 10, and passes). The 43 full layers' densities were 27% off, which misses. On metals the outcome was right for 42 of 43 molecules that react on heating, and 18 of 27 that leave whole, which misses. Another 5 of its slowest cases hadn't ended. No rate was checked for a precursor of Mo, Ru or Hf, on a native oxide, or for any precursor on a layer.", "Outside the rates, energies are electronic ones, extrapolated to no smearing, with no zero-point, thermal or entropy terms and no spin–orbit coupling. They hold for this slab and coverage, and the slab's size wasn't varied for this case.", "The layer is one small, perfect patch, and its neighbours' rearranging adds noise to every energy. A molecule beside a gap, a step or an earlier loss may go much sooner. One that has made further bonds to the face or to its neighbours, which this layer leaves out, may go much later.", "These are calculated steps on ideal slabs, and no forecast of whether or where a film grows, even where the methods agree. A rule that we built on such steps called 22 of 50 published cases of selective deposition rightly (44%), where always saying “no selectivity” gets 25."], "doubts": ["This is one patch of 1.5 nm² of one glass, whose sites differ from each other and from other patches'. All of its W is W(VI), where a real native oxide has lower oxides and the metal beneath it, which can take or give electrons.", "Some of these results are doubtful; see the notes after them."], "reactions": [{"sort": "leaving with a proton of the face's", "equation": "C₃H₉OSi* + H* → C₃H₁₀OSi", "reacting_bonds": {"where_the_path's_search_began": "with the proton of an OH bonded to one W, for the first molecule that was tried", "bonds_to_form": ["H100–O56"], "bonds_to_break": ["O99–H100"], "bonds_free_to_break_or_stay": ["O56–W73"]}, "outcome": "No saddle was found. The atoms were dragged into the product's bonding, and fell out of it when they were let go. So as far as it was followed, the step needs only the rise to the products apart. The rest of the way to the gas wasn't calculated.", "values": [{"quantity": "reaction energy with the by-product in the gas, from the surface before it", "eV": {"r²SCAN+rVV10": 2.82, "HSE06-D3(BJ)": 2.72, "optB88-vdW": 2.75, "rev-vdW-DF2": 2.44, "ωB97M-V": 2.91}, "agreement": "The slab's 5 methods with dispersion agree on the sign, and span 0.47 eV, or 17% of r²SCAN+rVV10's value."}], "notes": ["HSE06-D3(BJ)'s values are less sure, since the program warned of the surface before the step and the surface after the step (dispersion reference change)."], "states": [{"state": "the path's start", "is": "a minimum", "energy_eV": 0.0, "lengths_Å": {"H100–O56": 2.77, "O99–H100": 0.98, "O56–W73": 1.85}}, {"state": "the path's end", "is": "no minimum, but the point to which the atoms were dragged", "energy_eV": 2.62, "lengths_Å": {"H100–O56": 0.96, "O99–H100": 4.57, "O56–W73": 6.79}}, {"state": "the surface after the step", "is": "a minimum", "bonded_neighbours_Å": {"W73": "O8 1.77, O90 1.79, O38 1.79, O7 1.88, O79 2.06", "O99": "W45 1.72"}, "bader_charges_e": {"W73": 3.07, "O99": -0.93}, "gap_eV": {"r²SCAN+rVV10": 1.88, "HSE06-D3(BJ)": 2.84}, "band_edges_from_the_vacuum_eV": {"r²SCAN+rVV10": {"highest_filled": -6.46, "lowest_empty": -4.58}, "HSE06-D3(BJ)": {"highest_filled": -7.22, "lowest_empty": -4.38}}, "dipole_e_Å": 1.1}, {"state": "the leaving gas", "is": "a molecule of SiC₃H₁₀O", "lengths_Å": {"H100–O56": 0.96}, "bonded_neighbours_Å": {"O56": "H100 0.96, Si102 1.66", "H100": "O56 0.96"}, "bader_charges_e": {"O56": -1.43, "H100": 0.58}, "homo_lumo_gap_eV": {"r²SCAN+rVV10": 6.59, "HSE06-D3(BJ)": 6.98}}], "positions_Å": {"the surface after the step": "O7 12.00 3.94 14.93; O8 9.66 5.29 14.67; O38 8.65 2.73 14.42; W45 6.10 5.39 15.56; W73 10.21 3.62 14.47; O79 10.75 1.92 15.50; O90 10.62 3.54 12.72; O99 7.26 4.59 16.55"}}], "rates": {"about": "Rates are by transition-state theory, from each named method's energies on r²SCAN+rVV10's structures, with a value for each temperature. The spread is the range of the methods' logarithms. rev-vdW-DF2 and optB88-vdW are close kin, so their agreement shows little. Gases are ideal, with their translation, rigid rotation, symmetry number and spin. Calculated vibrations are r²SCAN+rVV10's harmonic ones, of the whole molecule and of the surface's light atoms that it engages. A small imaginary one counts as real, and any under 50 cm⁻¹ is raised to that. Every site is taken to cover 0.2 nm², to match the calculated one, to ignore its neighbours and to trap each molecule that strikes it while it's empty. Desorption follows from that by detailed balance. “At once” marks a constant over kT/h, about 10¹³ s⁻¹, where this theory fails and no spread is given. A reaction's rate is how fast an unreacted site is converted for good, if that were its only reaction. A layer's group that leaves as a molecule counts as lost only once it's in the gas. Tunnelling, other conformers and a weakly bound molecule's free gliding are left out, so the spread isn't the whole error. These are single steps on an ideal face, and not rates of growth.", "celsius": [150, 250, 350, 450], "reactions": [{"equation": "C₃H₉OSi* + H* → C₃H₁₀OSi", "note": "Its energy rises all the way to its products, with no transition state.", "vibrations": "calculated", "log10_rate_per_site_per_second": {"r²SCAN+rVV10": [-13.0, -6.8, -2.6, 0.4], "rev-vdW-DF2": [-8.5, -3.2, 0.4, 3.0], "optB88-vdW": [-12.2, -6.2, -2.1, 0.8], "HSE06-D3(BJ)": [-11.8, -5.9, -1.8, 1.1], "ωB97M-V": [-14.1, -7.7, -3.4, -0.3], "spread": [5.6, 4.5, 3.8, 3.3]}}]}, "notes_on_the_results": {"doubts": ["The step C₃H₉OSi* + H* → C₃H₁₀OSi uses up a cell's 2 remaining acidic H, so by itself it can take at most 2 of its 4 molecules, and only thins the layer.", "The layer is crowded, in that its weakest molecule gains 0.7 eV less than a lone one in r²SCAN+rVV10. Any one molecule's loss can relieve that, so a fast loss may only thin the layer.", "D3's coefficients for W switch near these structures, by a step of about 0.13 eV for each such atom, so HSE06-D3(BJ)'s values are less sure."]}, "run_times": ["r²SCAN+rVV10 relaxation, with the learned potential PET-MAD choosing the steps, 2 runs (138 to 153 atoms): 71 to 83 s each on 16 vCPUs (AMD EPYC).", "r²SCAN+rVV10 single point, with a search for lower electronic states, 5 runs (138 to 153 atoms): 149 to 462 s each on 16 vCPUs (AMD EPYC).", "search for the step's paths with the learned potential PET-MAD and D3(BJ) (153 atoms): 2,684 s on 32 vCPUs (AMD EPYC).", "r²SCAN+rVV10 search for saddles and their ends in the DFT code, with the learned potential PET-MAD choosing the steps (153 atoms): 4,245 s on 16 vCPUs (AMD EPYC).", "r²SCAN+rVV10 relaxation of a molecule in the DFT code, with the learned potential PET-MAD choosing the steps (15 atoms): 50 s on 8 vCPUs (AMD EPYC).", "r²SCAN+rVV10 single point of a molecule in the DFT code, with a search for lower electronic states (15 atoms): 70 s on 8 vCPUs (Intel Xeon).", "rev-vdW-DF2 single point of a molecule in the DFT code, with a search for lower electronic states (15 atoms): 32 s on 8 vCPUs (AMD EPYC).", "optB88-vdW single point of a molecule in the DFT code, with a search for lower electronic states (15 atoms): 39 s on 8 vCPUs (AMD EPYC).", "HSE06-D3(BJ) single point of a molecule in the DFT code, with a search for lower electronic states (15 atoms): 42 s on 8 vCPUs (AMD EPYC).", "ωB97M-V single point of a molecule in the DFT code, with a search for lower electronic states (15 atoms): 99 s on 8 vCPUs (AMD EPYC).", "rev-vdW-DF2 single point, with a search for lower electronic states, 2 runs (138 to 153 atoms): 74 to 86 s each on 16 vCPUs (AMD EPYC, Intel Xeon).", "optB88-vdW single point, with a search for lower electronic states, 2 runs (138 to 153 atoms): 94 to 107 s each on 16 vCPUs (AMD EPYC).", "HSE06-D3(BJ) single point, with a search for lower electronic states, 2 runs (138 to 153 atoms): 18 to 28 s each on one H200.", "ωB97M-V single point, with a search for lower electronic states, 2 runs (138 to 153 atoms): 49 to 58 s each on one H200.", "r²SCAN+rVV10 force constants by finite differences in the DFT code, 3 runs (138 to 153 atoms): 139 to 1,038 s each on 16 vCPUs (AMD EPYC, Intel Xeon).", "r²SCAN+rVV10 force constants by finite differences in the DFT code (15 atoms): 976 s on 8 vCPUs (Intel Xeon)."]}